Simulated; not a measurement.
{"material": "amorphous Sc₀.₈Al₀.₂O₁.₂₉N₀.₁₄ on GaN", "family": "amorphous insulators on GaN and silicon carbide", "design": {"channel": "GaN", "host": "Sc", "guest": "Al", "share": 0.2, "nitrogen": 0.1}, "what": "one periodic stack of amorphous Sc₀.₈Al₀.₂O₁.₂₉N₀.₁₄ and GaN(0001), with two interfaces", "formula": "Al10Ga120Sc40H18N128O72", "method": "Quenched from the melt with the learned potential PET-MAD, and partly relaxed in r²SCAN with the channel's inner planes held. The barriers use this stack's line-up, HSE06 edges for the channel, and dielectric-dependent PBE0 edges for the vibrating glass. The channel is two mirrored halves, whose backs are capped with hydrogen and face each other across a gap.", "check_against_measurements": {"summary": "Barriers for holes were compared with 18 photoemission values from three groups, mostly of simple oxides on GaN. A change of insulator within one group's values was 0.63 eV off, against 1.03 eV for predicting no change, but among the metal oxides alone it was hardly better than predicting no change. Barriers for electrons failed the same check (1.6 eV off, no better than no change), and oxynitrides, the interface's own dipole and the other properties are unchecked.", "properties": {"barrier for holes": {"bar": "missed, with an error in a change of 0.63 eV, where 0.5 was allowed and predicting no change gives 1.03", "least_change_taken_as_resolved": "0.65 eV"}}, "failed": {"barrier for electrons": "an error in a change of 1.63 eV, against a bar of 0.50 and 1.60 for predicting no change"}}, "known_limit": "Against 12 measured cases on GaN and SiC, ten of this method's conduction edges were within about 0.8 eV, as often high as low. MgO's was about 3 eV too low, and that of an oxide of Al and Ti 1.5 eV too high. So a change in the barrier for electrons between insulators was no better than predicting none.", "caveats": ["By our own rule, a cell is partly crystallised if its cations' strongest Bragg peak is over half a perfect crystal's. Glassy ones have 0.15 to 0.4 of it, and some lie between.", "The hybrid's gaps of these glasses can miss those of real films by about 2 eV either way. Silica's is 9.9 eV against a measured 8.9 (Afanas'ev and Stesmans, 2000), and MgO's barriers on GaN are 2.3 eV for holes and 0.1 for electrons, against a measured 1.2 and 2.8 (Supardan and colleagues, 2019)."], "quench_ps": 13.8, "partly_crystallised": false, "strongest_bragg_peak_of_the_cations": 0.294, "barriers_ev": {"electrons": 2.759, "holes": -0.72}, "r2scan_gap_at_one_k_point_ev": 0.761, "largest_force_left_ev_angstrom": 0.09, "structure_from_learned_potential": {"lattice_angstrom": [[9.567, 5.524, 0.0], [-9.567, 5.524, 0.0], [0.0, 0.0, 46.756]], "sites_fractional": [["Ga", 0.0099, 0.506, 0.5988], ["Ga", 0.172, 0.835, 0.5997], ["Ga", 0.0071, 0.0059, 0.5986], ["Ga", 0.1741, 0.3351, 0.5914], ["Ga", 0.3471, 0.6747, 0.6015], ["Ga", 0.3388, 0.1655, 0.5998], ["Ga", 0.5069, 0.5021, 0.6005], ["Ga", 0.6813, 0.8402, 0.604], ["Ga", 0.5094, 0.0026, 0.6013], ["Ga", 0.6756, 0.3405, 0.6005], ["Ga", 0.8398, 0.6701, 0.6005], ["Ga", 0.8429, 0.1729, 0.6004], ["N", 0.1789, 0.6711, 0.5865], ["N", 0.3418, 0.001, 0.5865], ["N", 0.1766, 0.1703, 0.5845], ["N", 0.3407, 0.5052, 0.5867], ["N", 0.5124, 0.8376, 0.5873], ["N", 0.5058, 0.3353, 0.5869], ["N", 0.6716, 0.6696, 0.5874], ["N", 0.8401, 0.006, 0.5862], ["N", 0.6746, 0.1726, 0.5873], ["N", 0.8411, 0.5039, 0.5862], ["N", 0.005, 0.8368, 0.5862], ["N", 0.0078, 0.3377, 0.5854], ["Ga", 0.1689, 0.6677, 0.5447], ["Ga", 0.3349, 0.9998, 0.5447], ["Ga", 0.1676, 0.1649, 0.5429], ["Ga", 0.3366, 0.5034, 0.5437], ["Ga", 0.5026, 0.8346, 0.5454], ["Ga", 0.5009, 0.3336, 0.5448], ["Ga", 0.6678, 0.6682, 0.5453], ["Ga", 0.833, 1.0, 0.5448], ["Ga", 0.6671, 0.1672, 0.5451], ["Ga", 0.8336, 0.5005, 0.5445], ["Ga", 0.0003, 0.8331, 0.5445], ["Ga", 0.9985, 0.3333, 0.5433], ["N", 0.0, 0.5, 0.5308], ["N", 0.1667, 0.8333, 0.5308], ["N", 0.0, 0.0, 0.5308], ["N", 0.1667, 0.3333, 0.5308], ["N", 0.3333, 0.6667, 0.5308], ["N", 0.3333, 0.1667, 0.5308], ["N", 0.5, 0.5, 0.5308], ["N", 0.6667, 0.8333, 0.5308], ["N", 0.5, 0.0, 0.5308], ["N", 0.6667, 0.3333, 0.5308], ["N", 0.8333, 0.6667, 0.5308], ["N", 0.8333, 0.1667, 0.5308], ["Ga", 0.0, 0.5, 0.489], ["Ga", 0.1667, 0.8333, 0.489], ["Ga", 0.0, 0.0, 0.489], ["Ga", 0.1667, 0.3333, 0.489], ["Ga", 0.3333, 0.6667, 0.489], ["Ga", 0.3333, 0.1667, 0.489], ["Ga", 0.5, 0.5, 0.489], ["Ga", 0.6667, 0.8333, 0.489], ["Ga", 0.5, 0.0, 0.489], ["Ga", 0.6667, 0.3333, 0.489], ["Ga", 0.8333, 0.6667, 0.489], ["Ga", 0.8333, 0.1667, 0.489], ["N", 0.1667, 0.6667, 0.4753], ["N", 0.3333, 1.0, 0.4753], ["N", 0.1667, 0.1667, 0.4753], ["N", 0.3333, 0.5, 0.4753], ["N", 0.5, 0.8333, 0.4753], ["N", 0.5, 0.3333, 0.4753], ["N", 0.6667, 0.6667, 0.4753], ["N", 0.8333, 1.0, 0.4753], ["N", 0.6667, 0.1667, 0.4753], ["N", 0.8333, 0.5, 0.4753], ["N", 0.0, 0.8333, 0.4753], ["N", 1.0, 0.3333, 0.4753], ["Ga", 0.1667, 0.6667, 0.4334], ["Ga", 0.3333, 1.0, 0.4334], ["Ga", 0.1667, 0.1667, 0.4334], ["Ga", 0.3333, 0.5, 0.4334], ["Ga", 0.5, 0.8333, 0.4334], ["Ga", 0.5, 0.3333, 0.4334], ["Ga", 0.6667, 0.6667, 0.4334], ["Ga", 0.8333, 1.0, 0.4334], ["Ga", 0.6667, 0.1667, 0.4334], ["Ga", 0.8333, 0.5, 0.4334], ["Ga", 0.0, 0.8333, 0.4334], ["Ga", 1.0, 0.3333, 0.4334], ["N", 0.0, 0.5, 0.4198], ["N", 0.1667, 0.8333, 0.4198], ["N", 0.0, 0.0, 0.4198], ["N", 0.1667, 0.3333, 0.4198], ["N", 0.3333, 0.6667, 0.4198], ["N", 0.3333, 0.1667, 0.4198], ["N", 0.5, 0.5, 0.4198], ["N", 0.6667, 0.8333, 0.4198], ["N", 0.5, 0.0, 0.4198], ["N", 0.6667, 0.3333, 0.4198], ["N", 0.8333, 0.6667, 0.4198], ["N", 0.8333, 0.1667, 0.4198], ["Ga", 0.0, 0.5, 0.3779], ["Ga", 0.1667, 0.8333, 0.3779], ["Ga", 0.0, 0.0, 0.3779], ["Ga", 0.1667, 0.3333, 0.3779], ["Ga", 0.3333, 0.6667, 0.3779], ["Ga", 0.3333, 0.1667, 0.3779], ["Ga", 0.5, 0.5, 0.3779], ["Ga", 0.6667, 0.8333, 0.3779], ["Ga", 0.5, 0.0, 0.3779], ["Ga", 0.6667, 0.3333, 0.3779], ["Ga", 0.8333, 0.6667, 0.3779], ["Ga", 0.8333, 0.1667, 0.3779], ["N", 0.1667, 0.6667, 0.3642], ["N", 0.3333, 1.0, 0.3642], ["N", 0.1667, 0.1667, 0.3642], ["N", 0.3333, 0.5, 0.3642], ["N", 0.5, 0.8333, 0.3642], ["N", 0.5, 0.3333, 0.3642], ["N", 0.6667, 0.6667, 0.3642], ["N", 0.8333, 1.0, 0.3642], ["N", 0.6667, 0.1667, 0.3642], ["N", 0.8333, 0.5, 0.3642], ["N", 0.0, 0.8333, 0.3642], ["N", 1.0, 0.3333, 0.3642], ["H", 0.3333, 1.0, 0.3424], ["H", 0.1667, 0.1667, 0.3424], ["H", 0.3333, 0.5, 0.3424], ["H", 0.5, 0.8333, 0.3424], ["H", 0.6667, 0.6667, 0.3424], ["H", 0.6667, 0.1667, 0.3424], ["H", 0.8333, 0.5, 0.3424], ["H", 0.0, 0.8333, 0.3424], ["H", 1.0, 0.3333, 0.3424], ["Ga", 0.9965, 0.5026, 0.9983], ["Ga", 0.1613, 0.8297, 0.9964], ["Ga", 0.0345, 0.017, 0.9958], ["Ga", 0.165, 0.3379, 0.0002], ["Ga", 0.3289, 0.6667, 0.0015], ["Ga", 0.3159, 0.1577, 0.9975], ["Ga", 0.4912, 0.4945, 0.0002], ["Ga", 0.6675, 0.8304, 0.9981], ["Ga", 0.4963, 0.9972, 0.0076], ["Ga", 0.6651, 0.3371, 0.0069], ["Ga", 0.8314, 0.673, 0.9986], ["Ga", 0.8395, 0.1669, 0.0061], ["N", 0.1615, 0.6671, 0.0136], ["N", 0.3298, 0.9973, 0.0128], ["N", 0.1698, 0.1793, 0.0166], ["N", 0.3302, 0.5027, 0.015], ["N", 0.504, 0.8351, 0.0142], ["N", 0.4913, 0.3232, 0.0126], ["N", 0.6614, 0.6626, 0.0135], ["N", 0.8426, 0.9997, 0.01], ["N", 0.668, 0.1673, 0.0121], ["N", 0.8308, 0.504, 0.0136], ["N", 0.0018, 0.8383, 0.0125], ["N", 0.9963, 0.3383, 0.0144], ["Ga", 0.1659, 0.6675, 0.0551], ["Ga", 0.3294, 0.9993, 0.0557], ["Ga", 0.1661, 0.1677, 0.0565], ["Ga", 0.3325, 0.4996, 0.0559], ["Ga", 0.5004, 0.8307, 0.0564], ["Ga", 0.4958, 0.3319, 0.0558], ["Ga", 0.6662, 0.6655, 0.0551], ["Ga", 0.8357, 0.9973, 0.0549], ["Ga", 0.6673, 0.167, 0.0578], ["Ga", 0.836, 0.5035, 0.056], ["Ga", 0.0008, 0.8347, 0.0544], ["Ga", 0.0026, 0.3364, 0.0562], ["N", 0.0, 0.5, 0.0692], ["N", 0.1667, 0.8333, 0.0692], ["N", 0.0, 0.0, 0.0692], ["N", 0.1667, 0.3333, 0.0692], ["N", 0.3333, 0.6667, 0.0692], ["N", 0.3333, 0.1667, 0.0692], ["N", 0.5, 0.5, 0.0692], ["N", 0.6667, 0.8333, 0.0692], ["N", 0.5, 0.0, 0.0692], ["N", 0.6667, 0.3333, 0.0692], ["N", 0.8333, 0.6667, 0.0692], ["N", 0.8333, 0.1667, 0.0692], ["Ga", 0.0, 0.5, 0.1111], ["Ga", 0.1667, 0.8333, 0.1111], ["Ga", 0.0, 0.0, 0.1111], ["Ga", 0.1667, 0.3333, 0.1111], ["Ga", 0.3333, 0.6667, 0.1111], ["Ga", 0.3333, 0.1667, 0.1111], ["Ga", 0.5, 0.5, 0.1111], ["Ga", 0.6667, 0.8333, 0.1111], ["Ga", 0.5, 0.0, 0.1111], ["Ga", 0.6667, 0.3333, 0.1111], ["Ga", 0.8333, 0.6667, 0.1111], ["Ga", 0.8333, 0.1667, 0.1111], ["N", 0.1667, 0.6667, 0.1248], ["N", 0.3333, 1.0, 0.1248], ["N", 0.1667, 0.1667, 0.1248], ["N", 0.3333, 0.5, 0.1248], ["N", 0.5, 0.8333, 0.1248], ["N", 0.5, 0.3333, 0.1248], ["N", 0.6667, 0.6667, 0.1248], ["N", 0.8333, 1.0, 0.1248], ["N", 0.6667, 0.1667, 0.1248], ["N", 0.8333, 0.5, 0.1248], ["N", 0.0, 0.8333, 0.1248], ["N", 1.0, 0.3333, 0.1248], ["Ga", 0.1667, 0.6667, 0.1666], ["Ga", 0.3333, 1.0, 0.1666], ["Ga", 0.1667, 0.1667, 0.1666], ["Ga", 0.3333, 0.5, 0.1666], ["Ga", 0.5, 0.8333, 0.1666], ["Ga", 0.5, 0.3333, 0.1666], ["Ga", 0.6667, 0.6667, 0.1666], ["Ga", 0.8333, 1.0, 0.1666], ["Ga", 0.6667, 0.1667, 0.1666], ["Ga", 0.8333, 0.5, 0.1666], ["Ga", 0.0, 0.8333, 0.1666], ["Ga", 1.0, 0.3333, 0.1666], ["N", 0.0, 0.5, 0.1803], ["N", 0.1667, 0.8333, 0.1803], ["N", 0.0, 0.0, 0.1803], ["N", 0.1667, 0.3333, 0.1803], ["N", 0.3333, 0.6667, 0.1803], ["N", 0.3333, 0.1667, 0.1803], ["N", 0.5, 0.5, 0.1803], ["N", 0.6667, 0.8333, 0.1803], ["N", 0.5, 0.0, 0.1803], ["N", 0.6667, 0.3333, 0.1803], ["N", 0.8333, 0.6667, 0.1803], ["N", 0.8333, 0.1667, 0.1803], ["Ga", 0.0, 0.5, 0.2222], ["Ga", 0.1667, 0.8333, 0.2222], ["Ga", 0.0, 0.0, 0.2222], ["Ga", 0.1667, 0.3333, 0.2222], ["Ga", 0.3333, 0.6667, 0.2222], ["Ga", 0.3333, 0.1667, 0.2222], ["Ga", 0.5, 0.5, 0.2222], ["Ga", 0.6667, 0.8333, 0.2222], ["Ga", 0.5, 0.0, 0.2222], ["Ga", 0.6667, 0.3333, 0.2222], ["Ga", 0.8333, 0.6667, 0.2222], ["Ga", 0.8333, 0.1667, 0.2222], ["N", 0.1667, 0.6667, 0.2359], ["N", 0.3333, 1.0, 0.2359], ["N", 0.1667, 0.1667, 0.2359], ["N", 0.3333, 0.5, 0.2359], ["N", 0.5, 0.8333, 0.2359], ["N", 0.5, 0.3333, 0.2359], ["N", 0.6667, 0.6667, 0.2359], ["N", 0.8333, 1.0, 0.2359], ["N", 0.6667, 0.1667, 0.2359], ["N", 0.8333, 0.5, 0.2359], ["N", 0.0, 0.8333, 0.2359], ["N", 1.0, 0.3333, 0.2359], ["H", 0.3333, 1.0, 0.2577], ["H", 0.1667, 0.1667, 0.2577], ["H", 0.3333, 0.5, 0.2577], ["H", 0.5, 0.8333, 0.2577], ["H", 0.6667, 0.6667, 0.2577], ["H", 0.6667, 0.1667, 0.2577], ["H", 0.8333, 0.5, 0.2577], ["H", 0.0, 0.8333, 0.2577], ["H", 1.0, 0.3333, 0.2577], ["Sc", 0.2789, 0.2943, 0.9373], ["Sc", 0.34, 0.0508, 0.7181], ["O", 0.4813, 0.4807, 0.64], ["O", 0.4597, 0.2245, 0.7519], ["O", 0.1922, 0.2667, 0.8014], ["O", 0.8642, 0.8271, 0.743], ["Al", 0.421, 0.8057, 0.7315], ["O", 0.5322, 0.1926, 0.6888], ["O", 0.2357, 0.9003, 0.69], ["O", 0.0001, 0.6542, 0.8566], ["Sc", 0.809, 0.4776, 0.8628], ["N", 0.1239, 0.6336, 0.91], ["O", 0.8445, 0.3453, 0.6863], ["O", 0.8387, 0.6549, 0.6398], ["O", 0.7901, 0.5146, 0.9063], ["O", 0.1536, 0.8146, 0.9572], ["O", 0.3829, 0.6864, 0.6418], ["Sc", 0.9858, 0.9728, 0.8792], ["O", 0.6517, 0.8053, 0.9596], ["Al", 0.8474, 0.6639, 0.7346], ["O", 0.9451, 0.0357, 0.7972], ["O", 0.1334, 0.3245, 0.9621], ["O", 0.5665, 0.6547, 0.6884], ["Sc", 0.5682, 0.874, 0.6663], ["Sc", 0.2912, 0.779, 0.931], ["O", 0.4052, 0.7812, 0.6943], ["N", 0.5172, 0.6985, 0.8548], ["Sc", 0.0224, 0.2252, 0.7714], ["O", 0.7193, 0.0471, 0.687], ["Sc", 0.7943, 0.803, 0.9317], ["O", 0.0193, 0.2187, 0.6905], ["Al", 0.4332, 0.0069, 0.8851], ["O", 0.6596, 0.7711, 0.7991], ["O", 0.6261, 0.6486, 0.9128], ["Sc", 0.8954, 0.0518, 0.6625], ["Sc", 0.238, 0.7487, 0.6691], ["O", 0.3847, 0.477, 0.7427], ["O", 0.1859, 0.1256, 0.9064], ["O", 0.8022, 0.2975, 0.857], ["O", 0.6543, 0.9817, 0.8444], ["Sc", 0.4813, 0.3067, 0.6607], ["O", 0.7063, 0.0516, 0.7866], ["Sc", 0.9627, 0.6399, 0.9321], ["O", 0.2532, 0.4498, 0.676], ["O", 0.3358, 0.6784, 0.963], ["O", 0.9492, 0.1143, 0.8521], ["Sc", 0.1563, 0.9914, 0.6621], ["O", 0.1667, 0.8331, 0.6386], ["Sc", 0.48, 0.6229, 0.7781], ["Sc", 0.8488, 0.2075, 0.7187], ["Al", 0.9491, 0.7376, 0.83], ["O", 0.1636, 0.0667, 0.8463], ["O", 0.5555, 0.7814, 0.7466], ["Al", 0.1747, 0.9794, 0.9312], ["O", 0.9753, 0.4954, 0.9598], ["O", 0.2913, 0.3791, 0.8551], ["Sc", 0.285, 0.9745, 0.8327], ["N", 0.8607, 0.8188, 0.8489], ["Sc", 0.0831, 0.433, 0.9312], ["O", 0.4512, 0.3478, 0.9092], ["Sc", 0.7877, 0.9294, 0.8272], ["Sc", 0.8138, 0.155, 0.8836], ["Sc", 0.7516, 0.9081, 0.764], ["Al", 0.6184, 0.49, 0.9017], ["Sc", 0.6747, 0.4523, 0.7866], ["O", 0.6225, 0.4763, 0.8638], ["O", 0.1023, 0.8302, 0.809], ["Al", 0.0739, 0.1274, 0.8248], ["O", 0.8101, 0.9513, 0.9008], ["Sc", 0.7888, 0.2144, 0.8177], ["O", 0.8386, 0.6865, 0.96], ["Sc", 0.0311, 0.0047, 0.7267], ["Sc", 0.1966, 0.4437, 0.8231], ["Sc", 0.8831, 0.5299, 0.665], ["Sc", 0.6048, 0.8532, 0.8859], ["Sc", 0.684, 0.185, 0.6627], ["O", 0.384, 0.9545, 0.7983], ["N", 0.19, 0.0848, 0.9652], ["O", 0.1895, 0.5512, 0.8566], ["O", 0.0393, 0.0483, 0.6364], ["Sc", 0.192, 0.8303, 0.7711], ["O", 0.0824, 0.5805, 0.6893], ["O", 0.6742, 0.3494, 0.6412], ["O", 0.4221, 0.1279, 0.862], ["N", 0.5054, 0.4673, 0.798], ["Sc", 0.2363, 0.3108, 0.708], ["O", 0.3298, 0.1537, 0.6392], ["Al", 0.4197, 0.5675, 0.6626], ["O", 0.799, 0.578, 0.8179], ["O", 0.9477, 0.9183, 0.6856], ["Sc", 0.5626, 0.1031, 0.7719], ["O", 0.9431, 0.281, 0.9102], ["O", 0.2209, 0.1291, 0.6964], ["O", 0.0193, 0.3627, 0.741], ["O", 0.9992, 0.8568, 0.9164], ["O", 0.9933, 0.3299, 0.8057], ["O", 0.8907, 0.0761, 0.7412], ["O", 0.4624, 0.3861, 0.6985], ["O", 0.1751, 0.9612, 0.7458], ["Sc", 0.0447, 0.3876, 0.6682], ["Sc", 0.6259, 0.6119, 0.8345], ["Sc", 0.3517, 0.31, 0.7714], ["O", 0.1679, 0.211, 0.746], ["Sc", 0.4509, 0.809, 0.8296], ["N", 0.6679, 0.5244, 0.7431], ["O", 0.3381, 0.6267, 0.8035], ["O", 0.8338, 0.6201, 0.6966], ["O", 0.7115, 0.2387, 0.7409], ["O", 0.9846, 0.6512, 0.7515], ["Sc", 0.3449, 0.5523, 0.8786], ["Al", 0.1587, 0.6806, 0.8714], ["Al", 0.5374, 0.5417, 0.7199], ["O", 0.6629, 0.2721, 0.7998], ["O", 0.3232, 0.9708, 0.9163], ["O", 0.4458, 0.4568, 0.9627], ["O", 0.2824, 0.4631, 0.9181], ["O", 0.5989, 0.034, 0.8958], ["N", 0.3237, 0.8474, 0.86], ["N", 0.7205, 0.8583, 0.6438], ["Sc", 0.3314, 0.2367, 0.8742], ["O", 0.8707, 0.2041, 0.6396], ["O", 0.2562, 0.7021, 0.7487], ["Sc", 0.6181, 0.3297, 0.7231], ["O", 0.4337, 0.7395, 0.9097], ["Sc", 0.7767, 0.7404, 0.6703], ["Sc", 0.4656, 0.6284, 0.9408], ["Sc", 0.0766, 0.5589, 0.7327], ["O", 0.5384, 0.0065, 0.6408], ["O", 0.4453, 0.9712, 0.7394], ["O", 0.021, 0.5079, 0.6378]]}, "structure_after_r2scan": {"lattice_angstrom": [[9.567, 5.524, 0.0], [-9.567, 5.524, 0.0], [0.0, 0.0, 46.756]], "sites_fractional": [["Ga", 0.0045, 0.5032, 0.5996], ["Ga", 0.1674, 0.8323, 0.5998], ["Ga", 0.0013, 0.0023, 0.599], ["Ga", 0.1697, 0.3325, 0.5923], ["Ga", 0.3414, 0.6707, 0.6015], ["Ga", 0.3326, 0.1614, 0.6001], ["Ga", 0.5015, 0.4987, 0.6009], ["Ga", 0.6749, 0.8358, 0.6042], ["Ga", 0.5035, 0.9984, 0.6011], ["Ga", 0.6696, 0.3368, 0.6009], ["Ga", 0.8349, 0.6667, 0.6013], ["Ga", 0.8378, 0.1696, 0.6007], ["N", 0.1737, 0.6677, 0.5866], ["N", 0.337, 0.9982, 0.5864], ["N", 0.1712, 0.1671, 0.5848], ["N", 0.3365, 0.5022, 0.5865], ["N", 0.5068, 0.8339, 0.5872], ["N", 0.5004, 0.3318, 0.587], ["N", 0.6673, 0.6657, 0.5875], ["N", 0.8349, 0.0029, 0.5863], ["N", 0.6699, 0.1695, 0.5874], ["N", 0.8362, 0.5009, 0.5865], ["N", 1.0, 0.8335, 0.5864], ["N", 0.0035, 0.3353, 0.5857], ["Ga", 0.1683, 0.6673, 0.545], ["Ga", 0.3343, 0.9995, 0.5449], ["Ga", 0.1673, 0.1649, 0.5433], ["Ga", 0.336, 0.5029, 0.5441], ["Ga", 0.5019, 0.834, 0.5456], ["Ga", 0.5003, 0.3332, 0.5452], ["Ga", 0.6674, 0.6677, 0.5457], ["Ga", 0.8323, 0.9996, 0.5451], ["Ga", 0.6666, 0.167, 0.5454], ["Ga", 0.8331, 0.5004, 0.5449], ["Ga", 0.9995, 0.8326, 0.5449], ["Ga", 0.9983, 0.3333, 0.5438], ["N", 0.0, 0.5, 0.5308], ["N", 0.1667, 0.8333, 0.5308], ["N", 0.0, 0.0, 0.5308], ["N", 0.1667, 0.3333, 0.5308], ["N", 0.3333, 0.6667, 0.5308], ["N", 0.3333, 0.1667, 0.5308], ["N", 0.5, 0.5, 0.5308], ["N", 0.6667, 0.8333, 0.5308], ["N", 0.5, 0.0, 0.5308], ["N", 0.6667, 0.3333, 0.5308], ["N", 0.8333, 0.6667, 0.5308], ["N", 0.8333, 0.1667, 0.5308], ["Ga", 0.0, 0.5, 0.489], ["Ga", 0.1667, 0.8333, 0.489], ["Ga", 0.0, 0.0, 0.489], ["Ga", 0.1667, 0.3333, 0.489], ["Ga", 0.3333, 0.6667, 0.489], ["Ga", 0.3333, 0.1667, 0.489], ["Ga", 0.5, 0.5, 0.489], ["Ga", 0.6667, 0.8333, 0.489], ["Ga", 0.5, 0.0, 0.489], ["Ga", 0.6667, 0.3333, 0.489], ["Ga", 0.8333, 0.6667, 0.489], ["Ga", 0.8333, 0.1667, 0.489], ["N", 0.1667, 0.6667, 0.4753], ["N", 0.3333, 1.0, 0.4753], ["N", 0.1667, 0.1667, 0.4753], ["N", 0.3333, 0.5, 0.4753], ["N", 0.5, 0.8333, 0.4753], ["N", 0.5, 0.3333, 0.4753], ["N", 0.6667, 0.6667, 0.4753], ["N", 0.8333, 1.0, 0.4753], ["N", 0.6667, 0.1667, 0.4753], ["N", 0.8333, 0.5, 0.4753], ["N", 0.0, 0.8333, 0.4753], ["N", 1.0, 0.3333, 0.4753], ["Ga", 0.1667, 0.6667, 0.4334], ["Ga", 0.3333, 1.0, 0.4334], ["Ga", 0.1667, 0.1667, 0.4334], ["Ga", 0.3333, 0.5, 0.4334], ["Ga", 0.5, 0.8333, 0.4334], ["Ga", 0.5, 0.3333, 0.4334], ["Ga", 0.6667, 0.6667, 0.4334], ["Ga", 0.8333, 1.0, 0.4334], ["Ga", 0.6667, 0.1667, 0.4334], ["Ga", 0.8333, 0.5, 0.4334], ["Ga", 0.0, 0.8333, 0.4334], ["Ga", 1.0, 0.3333, 0.4334], ["N", 0.0, 0.5, 0.4198], ["N", 0.1667, 0.8333, 0.4198], ["N", 0.0, 0.0, 0.4198], ["N", 0.1667, 0.3333, 0.4198], ["N", 0.3333, 0.6667, 0.4198], ["N", 0.3333, 0.1667, 0.4198], ["N", 0.5, 0.5, 0.4198], ["N", 0.6667, 0.8333, 0.4198], ["N", 0.5, 0.0, 0.4198], ["N", 0.6667, 0.3333, 0.4198], ["N", 0.8333, 0.6667, 0.4198], ["N", 0.8333, 0.1667, 0.4198], ["Ga", 0.0, 0.5, 0.3779], ["Ga", 0.1667, 0.8333, 0.3779], ["Ga", 0.0, 0.0, 0.3779], ["Ga", 0.1667, 0.3333, 0.3779], ["Ga", 0.3333, 0.6667, 0.3779], ["Ga", 0.3333, 0.1667, 0.3779], ["Ga", 0.5, 0.5, 0.3779], ["Ga", 0.6667, 0.8333, 0.3779], ["Ga", 0.5, 0.0, 0.3779], ["Ga", 0.6667, 0.3333, 0.3779], ["Ga", 0.8333, 0.6667, 0.3779], ["Ga", 0.8333, 0.1667, 0.3779], ["N", 0.1667, 0.6667, 0.3642], ["N", 0.3333, 1.0, 0.3642], ["N", 0.1667, 0.1667, 0.3642], ["N", 0.3333, 0.5, 0.3642], ["N", 0.5, 0.8333, 0.3642], ["N", 0.5, 0.3333, 0.3642], ["N", 0.6667, 0.6667, 0.3642], ["N", 0.8333, 1.0, 0.3642], ["N", 0.6667, 0.1667, 0.3642], ["N", 0.8333, 0.5, 0.3642], ["N", 0.0, 0.8333, 0.3642], ["N", 1.0, 0.3333, 0.3642], ["H", 0.3333, 1.0, 0.3424], ["H", 0.1667, 0.1667, 0.3424], ["H", 0.3333, 0.5, 0.3424], ["H", 0.5, 0.8333, 0.3424], ["H", 0.6667, 0.6667, 0.3424], ["H", 0.6667, 0.1667, 0.3424], ["H", 0.8333, 0.5, 0.3424], ["H", 0.0, 0.8333, 0.3424], ["H", 1.0, 0.3333, 0.3424], ["Ga", 0.9935, 0.4999, 0.9982], ["Ga", 0.1562, 0.826, 0.9957], ["Ga", 0.0303, 0.0139, 0.9953], ["Ga", 0.1627, 0.3354, 0.9996], ["Ga", 0.3249, 0.6642, 0.0012], ["Ga", 0.3114, 0.1542, 0.9968], ["Ga", 0.4875, 0.4906, 0.9995], ["Ga", 0.6617, 0.8246, 0.9975], ["Ga", 0.4951, 0.9954, 0.0065], ["Ga", 0.6649, 0.3358, 0.0057], ["Ga", 0.8275, 0.6693, 0.9985], ["Ga", 0.8419, 0.1671, 0.004], ["N", 0.1582, 0.6652, 0.0136], ["N", 0.3279, 0.9945, 0.0123], ["N", 0.1674, 0.1764, 0.0164], ["N", 0.3273, 0.5005, 0.0149], ["N", 0.5007, 0.8327, 0.014], ["N", 0.4904, 0.3204, 0.0123], ["N", 0.6572, 0.6587, 0.0136], ["N", 0.8384, 0.9965, 0.0096], ["N", 0.668, 0.1655, 0.0119], ["N", 0.8289, 0.5023, 0.014], ["N", 0.9981, 0.8354, 0.0125], ["N", 0.9953, 0.3374, 0.0148], ["Ga", 0.1652, 0.6671, 0.0548], ["Ga", 0.3292, 0.999, 0.0551], ["Ga", 0.166, 0.1678, 0.0561], ["Ga", 0.3319, 0.4994, 0.0556], ["Ga", 0.5002, 0.8307, 0.0559], ["Ga", 0.4958, 0.3315, 0.0552], ["Ga", 0.6656, 0.665, 0.0548], ["Ga", 0.8355, 0.9973, 0.0541], ["Ga", 0.6676, 0.1669, 0.0569], ["Ga", 0.8355, 0.5031, 0.0557], ["Ga", 0.0002, 0.8343, 0.054], ["Ga", 0.002, 0.336, 0.0559], ["N", 0.0, 0.5, 0.0692], ["N", 0.1667, 0.8333, 0.0692], ["N", 0.0, 0.0, 0.0692], ["N", 0.1667, 0.3333, 0.0692], ["N", 0.3333, 0.6667, 0.0692], ["N", 0.3333, 0.1667, 0.0692], ["N", 0.5, 0.5, 0.0692], ["N", 0.6667, 0.8333, 0.0692], ["N", 0.5, 0.0, 0.0692], ["N", 0.6667, 0.3333, 0.0692], ["N", 0.8333, 0.6667, 0.0692], ["N", 0.8333, 0.1667, 0.0692], ["Ga", 0.0, 0.5, 0.1111], ["Ga", 0.1667, 0.8333, 0.1111], ["Ga", 0.0, 0.0, 0.1111], ["Ga", 0.1667, 0.3333, 0.1111], ["Ga", 0.3333, 0.6667, 0.1111], ["Ga", 0.3333, 0.1667, 0.1111], ["Ga", 0.5, 0.5, 0.1111], ["Ga", 0.6667, 0.8333, 0.1111], ["Ga", 0.5, 0.0, 0.1111], ["Ga", 0.6667, 0.3333, 0.1111], ["Ga", 0.8333, 0.6667, 0.1111], ["Ga", 0.8333, 0.1667, 0.1111], ["N", 0.1667, 0.6667, 0.1248], ["N", 0.3333, 1.0, 0.1248], ["N", 0.1667, 0.1667, 0.1248], ["N", 0.3333, 0.5, 0.1248], ["N", 0.5, 0.8333, 0.1248], ["N", 0.5, 0.3333, 0.1248], ["N", 0.6667, 0.6667, 0.1248], ["N", 0.8333, 1.0, 0.1248], ["N", 0.6667, 0.1667, 0.1248], ["N", 0.8333, 0.5, 0.1248], ["N", 0.0, 0.8333, 0.1248], ["N", 1.0, 0.3333, 0.1248], ["Ga", 0.1667, 0.6667, 0.1666], ["Ga", 0.3333, 1.0, 0.1666], ["Ga", 0.1667, 0.1667, 0.1666], ["Ga", 0.3333, 0.5, 0.1666], ["Ga", 0.5, 0.8333, 0.1666], ["Ga", 0.5, 0.3333, 0.1666], ["Ga", 0.6667, 0.6667, 0.1666], ["Ga", 0.8333, 1.0, 0.1666], ["Ga", 0.6667, 0.1667, 0.1666], ["Ga", 0.8333, 0.5, 0.1666], ["Ga", 0.0, 0.8333, 0.1666], ["Ga", 1.0, 0.3333, 0.1666], ["N", 0.0, 0.5, 0.1803], ["N", 0.1667, 0.8333, 0.1803], ["N", 0.0, 0.0, 0.1803], ["N", 0.1667, 0.3333, 0.1803], ["N", 0.3333, 0.6667, 0.1803], ["N", 0.3333, 0.1667, 0.1803], ["N", 0.5, 0.5, 0.1803], ["N", 0.6667, 0.8333, 0.1803], ["N", 0.5, 0.0, 0.1803], ["N", 0.6667, 0.3333, 0.1803], ["N", 0.8333, 0.6667, 0.1803], ["N", 0.8333, 0.1667, 0.1803], ["Ga", 0.0, 0.5, 0.2222], ["Ga", 0.1667, 0.8333, 0.2222], ["Ga", 0.0, 0.0, 0.2222], ["Ga", 0.1667, 0.3333, 0.2222], ["Ga", 0.3333, 0.6667, 0.2222], ["Ga", 0.3333, 0.1667, 0.2222], ["Ga", 0.5, 0.5, 0.2222], ["Ga", 0.6667, 0.8333, 0.2222], ["Ga", 0.5, 0.0, 0.2222], ["Ga", 0.6667, 0.3333, 0.2222], ["Ga", 0.8333, 0.6667, 0.2222], ["Ga", 0.8333, 0.1667, 0.2222], ["N", 0.1667, 0.6667, 0.2359], ["N", 0.3333, 1.0, 0.2359], ["N", 0.1667, 0.1667, 0.2359], ["N", 0.3333, 0.5, 0.2359], ["N", 0.5, 0.8333, 0.2359], ["N", 0.5, 0.3333, 0.2359], ["N", 0.6667, 0.6667, 0.2359], ["N", 0.8333, 1.0, 0.2359], ["N", 0.6667, 0.1667, 0.2359], ["N", 0.8333, 0.5, 0.2359], ["N", 0.0, 0.8333, 0.2359], ["N", 1.0, 0.3333, 0.2359], ["H", 0.3333, 1.0, 0.2577], ["H", 0.1667, 0.1667, 0.2577], ["H", 0.3333, 0.5, 0.2577], ["H", 0.5, 0.8333, 0.2577], ["H", 0.6667, 0.6667, 0.2577], ["H", 0.6667, 0.1667, 0.2577], ["H", 0.8333, 0.5, 0.2577], ["H", 0.0, 0.8333, 0.2577], ["H", 1.0, 0.3333, 0.2577], ["Sc", 0.2552, 0.272, 0.9368], ["Sc", 0.3108, 0.0286, 0.7192], ["O", 0.4678, 0.4723, 0.6399], ["O", 0.4279, 0.2009, 0.752], ["O", 0.1612, 0.2438, 0.8019], ["O", 0.8359, 0.8073, 0.7427], ["Al", 0.3939, 0.7856, 0.7312], ["O", 0.5143, 0.182, 0.6881], ["O", 0.2069, 0.8795, 0.6906], ["O", 0.9687, 0.632, 0.8577], ["Sc", 0.7779, 0.4539, 0.8627], ["N", 0.1007, 0.6123, 0.91], ["O", 0.8265, 0.3304, 0.6862], ["O", 0.8279, 0.6475, 0.6404], ["O", 0.7629, 0.4925, 0.9069], ["O", 0.1364, 0.8022, 0.957], ["O", 0.369, 0.6754, 0.6414], ["Sc", 0.9561, 0.9498, 0.8787], ["O", 0.6338, 0.7889, 0.9596], ["Al", 0.8191, 0.6436, 0.7352], ["O", 0.9156, 0.012, 0.7973], ["O", 0.1062, 0.3005, 0.9629], ["O", 0.5451, 0.6402, 0.6886], ["Sc", 0.5485, 0.8608, 0.6663], ["Sc", 0.2703, 0.7624, 0.9299], ["O", 0.3818, 0.7636, 0.6938], ["N", 0.4846, 0.6742, 0.8547], ["Sc", 0.9915, 0.2031, 0.7717], ["O", 0.7, 0.0342, 0.6865], ["Sc", 0.7705, 0.782, 0.9309], ["O", 0.9984, 0.204, 0.6912], ["Al", 0.4073, 0.987, 0.8838], ["O", 0.6267, 0.749, 0.7993], ["O", 0.5997, 0.624, 0.9135], ["Sc", 0.8776, 0.0392, 0.663], ["Sc", 0.2142, 0.731, 0.6694], ["O", 0.3554, 0.4544, 0.7426], ["O", 0.16, 0.1052, 0.9069], ["O", 0.7732, 0.2743, 0.8575], ["O", 0.6241, 0.9581, 0.8442], ["Sc", 0.4653, 0.2973, 0.661], ["O", 0.6756, 0.0289, 0.7864], ["Sc", 0.9386, 0.6202, 0.9313], ["O", 0.233, 0.4343, 0.6754], ["O", 0.3208, 0.6697, 0.963], ["O", 0.9189, 0.0909, 0.8522], ["Sc", 0.1394, 0.9793, 0.6625], ["O", 0.1585, 0.8274, 0.6383], ["Sc", 0.4492, 0.5987, 0.7781], ["Sc", 0.8225, 0.1903, 0.7192], ["Al", 0.917, 0.7136, 0.8309], ["O", 0.1336, 0.0452, 0.8467], ["O", 0.5256, 0.7549, 0.7456], ["Al", 0.1528, 0.9608, 0.9308], ["O", 0.9569, 0.4799, 0.9604], ["O", 0.2608, 0.3567, 0.856], ["Sc", 0.2536, 0.9509, 0.8324], ["N", 0.8288, 0.7957, 0.8493], ["Sc", 0.0579, 0.4116, 0.9313], ["O", 0.4248, 0.3221, 0.9101], ["Sc", 0.7585, 0.9068, 0.8268], ["Sc", 0.7857, 0.1339, 0.884], ["Sc", 0.72, 0.8844, 0.7637], ["Al", 0.5904, 0.4655, 0.9022], ["Sc", 0.6452, 0.4306, 0.7871], ["O", 0.5908, 0.4513, 0.8646], ["O", 0.0696, 0.8056, 0.81], ["Al", 0.0433, 0.1042, 0.8248], ["O", 0.7823, 0.9288, 0.9011], ["Sc", 0.7554, 0.1893, 0.8181], ["O", 0.8201, 0.6698, 0.9603], ["Sc", 0.0039, 0.9862, 0.7273], ["Sc", 0.166, 0.4198, 0.8232], ["Sc", 0.8649, 0.5161, 0.666], ["Sc", 0.5781, 0.8327, 0.8849], ["Sc", 0.6646, 0.173, 0.6631], ["O", 0.351, 0.9299, 0.7978], ["N", 0.1803, 0.0733, 0.9652], ["O", 0.1582, 0.5288, 0.8562], ["O", 0.0243, 0.0388, 0.6368], ["Sc", 0.1558, 0.8038, 0.7717], ["O", 0.0584, 0.5637, 0.6901], ["O", 0.661, 0.3407, 0.6412], ["O", 0.3941, 0.1068, 0.8609], ["N", 0.4743, 0.4433, 0.7985], ["Sc", 0.2133, 0.2943, 0.7085], ["O", 0.3154, 0.1447, 0.6391], ["Al", 0.4003, 0.5541, 0.6628], ["O", 0.7679, 0.5539, 0.8189], ["O", 0.9266, 0.9051, 0.6857], ["Sc", 0.5323, 0.0811, 0.7719], ["O", 0.912, 0.2572, 0.912], ["O", 0.2003, 0.1129, 0.697], ["O", 0.9917, 0.3433, 0.7416], ["O", 0.976, 0.8368, 0.9167], ["O", 0.9607, 0.3039, 0.8062], ["O", 0.8604, 0.0551, 0.7413], ["O", 0.4401, 0.3727, 0.6985], ["O", 0.1464, 0.9395, 0.7464], ["Sc", 0.024, 0.3716, 0.6686], ["Sc", 0.5917, 0.5862, 0.8348], ["Sc", 0.3209, 0.287, 0.7719], ["O", 0.1382, 0.19, 0.7461], ["Sc", 0.4199, 0.7842, 0.8289], ["N", 0.6395, 0.5063, 0.7437], ["O", 0.3061, 0.6016, 0.8032], ["O", 0.8097, 0.6031, 0.6971], ["O", 0.6825, 0.2207, 0.7406], ["O", 0.9562, 0.6311, 0.7523], ["Sc", 0.3131, 0.5311, 0.8787], ["Al", 0.1298, 0.6592, 0.871], ["Al", 0.5117, 0.5272, 0.7204], ["O", 0.6322, 0.2489, 0.7998], ["O", 0.2995, 0.9525, 0.9153], ["O", 0.4224, 0.4379, 0.9635], ["O", 0.2574, 0.4429, 0.9191], ["O", 0.5712, 0.0138, 0.8957], ["N", 0.2956, 0.8256, 0.8598], ["N", 0.7038, 0.8468, 0.6439], ["Sc", 0.3039, 0.2149, 0.8738], ["O", 0.8606, 0.1971, 0.6398], ["O", 0.2289, 0.6856, 0.7482], ["Sc", 0.586, 0.3105, 0.7237], ["O", 0.4092, 0.7176, 0.9095], ["Sc", 0.757, 0.7264, 0.6709], ["Sc", 0.4407, 0.6079, 0.9403], ["Sc", 0.0483, 0.5388, 0.7333], ["O", 0.525, 0.997, 0.6403], ["O", 0.4255, 0.9539, 0.7382], ["O", 0.0107, 0.5033, 0.6384]]}, "definitions": "The barrier for holes is the channel's valence edge less the insulator's, and that for electrons is the insulator's conduction edge less the channel's. By our own rule, the glass's valence edge passes over one filled level for every 20 anions, which in oxides usually puts it 0.2 to 0.7 eV under the highest, and with nitrogen can put it further. Its conduction edge passes over up to as many empty levels that are spread over fewer than ten atoms.", "run_times": ["r²SCAN and HSE06 on the channel's crystal (4 atoms): 11 s on 16 vCPUs (Intel Xeon).", "melt, quench and vibrations of the glass with PET-MAD, 6 runs (109 atoms): 1,763 to 2,890 s each on 4 vCPUs (AMD EPYC).", "r²SCAN relaxation of the glass in the DFT code, 6 runs (109 atoms): 125 to 266 s each on 16 vCPUs (AMD EPYC, Intel Xeon).", "levels of the glass in the DFT code, once with HSE06 and twice with dielectric-dependent PBE0, 6 runs (109 atoms): 244 to 456 s each on 16 vCPUs (AMD EPYC, Intel Xeon).", "melt and quench of the insulator on the channel with PET-MAD, 10 runs (298 atoms): 784 to 1,813 s each on 16 vCPUs (AMD EPYC, Intel Xeon).", "r²SCAN relaxation of the stack in the DFT code, 10 runs (388 atoms): 378 to 785 s each on 16 vCPUs (AMD EPYC, Intel Xeon)."]}